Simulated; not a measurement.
{"formula": "Sc4Co3Pd", "space_group": "P4/mmm", "property": "electric field gradients and quadrupole couplings", "method": {"name": "r²SCAN", "program": "our DFT code", "known_error": "In our tests on 74 crystals, none a known magnet or with a U, 83 quadrupole couplings lay typically 10% from the measured ones, but small ones can be far off, and in four salts with nearly degenerate d orbitals Fe's Mössbauer splittings were mostly 1.6 to 3 times too large."}, "notes": ["The gradients are for atoms at rest. Vzz is the tensor's principal value of largest size. A coupling is the size of eQVzz/h, for the isotope's tabulated quadrupole moment Q (Stone, IAEA, INDC(NDS)-0833, 2021). A site's number counts its element's sites in the structure's order.", "The gradient at Pd is what is left of large parts that cancel. In our repeats of gradients over 0.3 × 10²¹ V/m² that passed our other checks, our DFT code's and VASP's sizes differed by over a quarter at 3 of 36 sites of Pd and 12 of 55 of Pt.", "The gradients are those of the magnetic state, whose order, uneven filling of the orbitals or slight distortion can give a site a gradient or an asymmetry that the structure's symmetry forbids. Where it makes a site's atoms differ, the largest is given. An NQR line leaves out the hyperfine field of that order, which would split it.", "The remaining notes are on the crystal's structure and ground state.", "r²SCAN puts the magnetic metals Cr, Fe and Co too low in energy beside many of their compounds, so one that has been made can seem unstable, most of all where that element is among its competing phases.", "r²SCAN can give a metal moments that are too large, or that the real one lacks, and can choose the wrong order."], "caution": "Some of these results are doubtful; see the notes after them.", "structure": {"cell": {"a": 4.508, "c": 6.39}, "sites": [["Sc", "4i", 0, 0.5, 0.2415], ["Co", "1a", 0, 0, 0], ["Co", "1b", 0, 0, 0.5], ["Co", "1c", 0.5, 0.5, 0], ["Pd", "1d", 0.5, 0.5, 0.5]], "relaxed_in": "r²SCAN", "starting_structure": "a calculated one from the Alexandria database"}, "values": {"sites": {"Sc": {"Vzz_1e21_V_per_m2": 0.07, "asymmetry": 0.23, "Vzz_axis": "along c", "isotope": "45Sc", "quadrupole_coupling_size_MHz": 0.383, "highest_NQR_line_MHz": 0.082}, "Co1": {"Vzz_1e21_V_per_m2": -0.48, "asymmetry": 0.0, "isotope": "59Co", "quadrupole_coupling_size_MHz": 4.9, "highest_NQR_line_MHz": 1.05}, "Co2": {"Vzz_1e21_V_per_m2": -2.24, "asymmetry": 0.0, "isotope": "59Co", "quadrupole_coupling_size_MHz": 22.7, "highest_NQR_line_MHz": 4.86}, "Co3": {"Vzz_1e21_V_per_m2": 2.41, "asymmetry": 0.0, "isotope": "59Co", "quadrupole_coupling_size_MHz": 24.5, "highest_NQR_line_MHz": 5.25}, "Pd": {"Vzz_1e21_V_per_m2": 0.91, "asymmetry": 0.0, "isotope": "105Pd", "quadrupole_coupling_size_MHz": 14.6, "highest_NQR_line_MHz": 4.38}}}, "ground_state": {"method": "r²SCAN", "program": "our DFT code", "energy_above_hull_meV_per_atom": 15, "magnetic_order": "ferromagnetic"}, "notes_on_the_results": {"notes": ["At Sc, a coarser mesh of k-points changes the gradient by 10%.", "At Co1, Co2, Co3 and Pd, a coarser mesh of k-points may change the gradient by up to a quarter, or by 0.04 × 10²¹ V/m² where it is small."]}, "run_times": {"this_property": ["Our DFT code, r²SCAN single point with electric field gradients, 2 runs (8 atoms, spin-polarised): 39 s (1,372 k-points) and 77 s (2,916 k-points) on 16 vCPUs (AMD EPYC)."]}}